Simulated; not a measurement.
{"formula": "SrAgCrTe3", "space_group": "P2_1/m", "property": "magnetic ground state among collinear orders", "method": {"name": "r²SCAN+rVV10", "program": "dft", "known_error": "On insulators without a U in our tests, it told rightly whether a magnet has a net moment or is an antiferromagnet in 124 of 135, missed measured ordered moments by 0.4 μB on average, and gave an order to 9 of 22 that really have none. Its competing phases and elements may have used any of our builds. Put on one zero, their energies agreed within 0.13 meV per atom in nine of ten, but about one magnetic run in fifty ended in another state."}, "notes": ["The moments are spins alone, and a site's is that within a sphere whose radius is about 0.4 of its atom's shortest bond.", "A label such as Te1 counts that element's sites, in the structure's order.", "The values with spin–orbit coupling rest on a further run, with no atom moved and the spins started along c. All the others leave it out.", "The ground state's band edges weren't searched for again with spin–orbit coupling, so its gap with that may be too wide. The ground state's two gaps alone don't show whether spin–orbit coupling has inverted the bands."], "caution": "Some of these results are doubtful; see the notes after them.", "values": {"magnetic_order": "antiferromagnetic", "kind_of_order_is_decided_in_this_method": true, "net_moment_μB_per_formula_unit": 0.0, "site_moments_μB": {"Cr": [3.24, -3.24], "Te1": [0.09, -0.09], "Te2": [0.17, -0.17]}, "with_spin_orbit": {"sizes_of_spin_moments_μB": {"Cr": 3.25, "Te": {"from": 0.02, "to": 0.17}}}, "without_it_on_the_same_k_points": {"sizes_of_spin_moments_μB": {"Cr": 3.24, "Te": {"from": 0.02, "to": 0.17}}}, "list_of_orders": [{"order": "the ground state's order (spins opposed in none of the Cr–Cr pairs at 4.12 Å, all at 7.09 Å and all at 7.76 Å)", "energy_meV_per_magnetic_atom": -3.2}, {"order": "spins opposed in none of the Cr–Cr pairs at 4.12 Å, all at 7.09 Å and none at 7.76 Å", "energy_meV_per_magnetic_atom": -2.3}, {"order": "spins opposed in none of the Cr–Cr pairs at 4.12 Å, none at 7.09 Å and all at 7.76 Å", "energy_meV_per_magnetic_atom": -0.2}, {"order": "parallel spins", "energy_meV_per_magnetic_atom": 0}, {"order": "spins opposed in all of the Cr–Cr pairs at 4.12 Å, none at 7.09 Å and all at 7.76 Å", "energy_meV_per_magnetic_atom": 31}]}, "structure": {"cell": {"a": 8.155, "b": 4.256, "c": 9.749, "beta": 105}, "sites": [["Ag", "2e", 0.0765, 0.25, 0.0884], ["Sr", "2e", 0.2099, 0.25, 0.7708], ["Cr", "2e", 0.672, 0.25, 0.6532], ["Te", "2e", 0.1108, 0.25, 0.3801], ["Te", "2e", 0.5544, 0.25, 0.3642], ["Te", "2e", 0.7111, 0.25, 0.9537]], "relaxed_in": "r²SCAN+rVV10", "starting_structure": "a calculated one from the Open Quantum Materials Database"}, "ground_state": {"method": "r²SCAN+rVV10", "program": "dft", "energy_above_hull_meV_per_atom": 54}, "notes_on_the_results": {"notes": ["By their coarse meshes of k-points, the list's energies can be several meV off.", "Spins are parallel out to 4.26 Å, and opposed in all of the Cr–Cr pairs at 7.09 Å and in none at 7.29 Å. The spins form (100) layers 2.7 to 5.2 Å apart, two up and two down.", "This is the lowest state found from ten collinear starts. The list's distances and energies, per Cr, are from rougher runs with fewer k-points, on the structure relaxed from parallel spins. With the full k-points, and relaxed only where that promised a gain, this state lies 3.2 meV per Cr below parallel spins. Relaxing this order promised next to no gain, so its structure is the one to which the parallel start relaxed. The list leaves out further states, from +13.9 up.", "Calculated moments can open a gap as narrow as this crystal's in one that is really a metal, as r²SCAN's do in TaSe₂, though a real gap may also be wider."]}}